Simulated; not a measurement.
{"formula": "Nb3Mn", "space_group": "Immm", "property": "Bader charges", "method": {"name": "r²SCAN, with Bader's analysis of the density", "program": "our DFT code", "known_error": "In our tests on over 100 crystals, our DFT code's and VASP's mean charges of an element differed by 0.01 e in the median, and by about 0.3 e at most, in perchlorates, where our DFT code's match a calculation with all the electrons."}, "notes": ["A Bader charge is not an oxidation state: in a salt it's usually smaller, and in an alloy it also counts how the atoms share the space.", "Our own script averages the atoms' charges, and gives any maximum of the density on a bond between two like atoms of a non-metal or metalloid to those atoms.", "Electrons between the atoms, as in an electride, count as an atom's unless the density has a maximum there.", "The remaining notes are on the crystal's structure and ground state.", "r²SCAN can give a metal moments that are too large, or that the real one lacks, and can choose the wrong order."], "caution": "The crystal's structure or ground state is in some doubt; see the notes after the results.", "values": {"mean_charges_e": {"Nb": 0.13, "Mn": -0.4}, "mean_basin_volumes_Å3": {"Nb": 17.3, "Mn": 15.6}}, "structure": {"cell": {"a": 3.296, "b": 4.618, "c": 8.868}, "sites": [["Nb", "2a", 0, 0, 0], ["Nb", "4j", 0.5, 0, 0.2498], ["Mn", "2c", 0.5, 0.5, 0]], "relaxed_in": "r²SCAN", "starting_structure": "a calculated one from the Alexandria database"}, "ground_state": {"method": "r²SCAN", "program": "our DFT code", "energy_above_hull_meV_per_atom": 85, "magnetic_order": "antiferromagnetic"}, "notes_on_the_results": {"notes": ["The remaining notes are on the crystal's structure and ground state.", "In its magnetic order, a distortion strains the crystal by up to 0.9%, which is averaged out in the structure that is given."]}, "run_times": {"this_property": ["Our DFT code, r²SCAN single point with Bader charges (8 atoms, 675 k-points, spin-polarised): 31 s on 16 vCPUs (AMD EPYC)."]}}